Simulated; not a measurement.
{"formula": "CsMnBr2Cl", "space_group": "P4/mmm", "property": "effective masses", "method": {"name": "r²SCAN+U+rVV10 without spin–orbit coupling or phonons, as the bare bands' conductivity masses, averaged over each edge's carriers at 300 K", "program": "The DFT code and BoltzTraP2 26.3.1", "known_error": "We have no test on magnets, whose masses depend strongly on the functional and the U."}, "notes": ["A carrier's mass is the harmonic mean over directions.", "The distance to the next band is the least at one k-point, among the states within 0.1 eV of the edge.", "The moments are held in their order, which a real crystal may have lost at 300 K. Another order, even of nearly the same energy, can halve or double a heavy mass.", "These masses can depend strongly on the U, and with the same U two codes differed by a quarter in one of our tests. Real carriers in such a crystal may hop as small polarons, which are left out.", "The remaining notes are on the crystal's structure and ground state.", "In our tests on five chlorides and bromides, the gap in r²SCAN with a U was up to 1.5 eV too narrow.", "r²SCAN+U+rVV10 can choose the wrong magnetic order, or give one to a crystal that really has none."], "values": {"electron_mass_mₑ": 0.32, "electron_masses_by_direction_mₑ": {"in the ab plane": 0.3, "along c": 0.38}, "electron_density_of_states_mass_mₑ": 0.32, "effective_density_of_conduction_states_at_300_K_per_cm3": 4.5e+18, "distance_to_the_next_conduction_band_of_its_spin_eV": 0.57, "hole_mass_mₑ": 1.3, "hole_masses_by_direction_mₑ": {"in the ab plane": 0.91, "along c": 15}, "hole_density_of_states_mass_mₑ": 6.4, "effective_density_of_valence_states_at_300_K_per_cm3": 4.1e+20, "distance_to_the_next_valence_band_of_its_spin_eV": 0.02}, "structure": {"cell": {"a": 5.397, "c": 5.072}, "sites": [["Cs", "1a", 0, 0, 0], ["Mn", "1d", 0.5, 0.5, 0.5], ["Br", "2e", 0, 0.5, 0.5], ["Cl", "1c", 0.5, 0.5, 0]], "relaxed_in": "r²SCAN+U+rVV10 (U = 1.7 eV on Mn)", "starting_structure": "a calculated one from the Alexandria database"}, "ground_state": {"method": "r²SCAN+U+rVV10", "program": "dft", "energy_above_hull_meV_per_atom": 23, "magnetic_order": "antiferromagnetic"}, "notes_on_the_results": {"notes": ["The magnetic cell is twice as large as the crystal's primitive cell. That folds the bands, so the next band can be the same one, brought from another wavevector."]}, "run_times": {"this_property": ["r²SCAN+U+rVV10 single point with band energies, 6 runs (10 atoms, 5×5×5 k-mesh, spin-polarised): from 8 s (bands at 27 k-points) to 40 s (bands at 320 k-points) on 16 vCPUs (Intel Xeon), summing to 2.7 min.", "BoltzTraP2, band interpolation and Boltzmann transport (10 atoms, 18 bands, 659 irreducible k-points): 16 s on 4 vCPUs (AMD EPYC).", "Together these used 44 vCPU-minutes."]}}